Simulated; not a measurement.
{"material": "amorphous Hf₈₇Zr₁₃ oxide", "nominal_atomic_percent": {"Hf": 29.0, "O": 66.67, "Zr": 4.33}, "how_its_cells_were_made": "The learned potential PET-MAD-S 1.6 cooled 6 melts of about 100 atoms (starting temperature 4300 to 4500 K) at 95 to 290 K/ps, with its pressure corrected to DFT's, to 45% of their starting temperature, and then to 300 K in a few ps. VASP, in r²SCAN+rVV10 without spin, then relaxed each glass's atoms and volume at 0 K. Springs kept the hot anions from pairing. So fast a quench leaves more disorder than a real glass has, and the composition may really crystallise or unmix.", "cell": "Number 4 of 6. One cell's values scatter about the glass's.", "atoms_in_the_cell": {"Hf": 29, "O": 66, "Zr": 4}, "structure": {"method": "A learned potential's quench, last relaxed in r²SCAN+rVV10 by our DFT code.", "cubic_cell_side_angstrom": 10.51, "positions_angstrom": {"Hf": [[2.95, 8.48, 7.83], [6.05, 9.72, 6.67], [1.46, 0.63, 6.45], [4.96, 9.97, 2.91], [1.09, 10.48, 3.14], [1.42, 0.53, 10.26], [5.21, 9.58, 10.1], [5.58, 6.21, 7.07], [9.99, 8.36, 1.2], [0.19, 3.05, 8.2], [8.12, 0.27, 1.36], [6.94, 2.76, 6.56], [8.74, 0.65, 8.53], [3.42, 4.91, 9.44], [0.05, 6.05, 8.67], [2.8, 7.59, 0.96], [0.64, 4.65, 1.0], [8.79, 0.82, 4.93], [7.43, 7.8, 3.92], [3.36, 7.91, 4.66], [5.6, 4.95, 3.87], [6.82, 3.47, 9.56], [10.39, 8.27, 6.28], [6.06, 6.23, 0.63], [2.68, 4.79, 6.39], [8.69, 5.26, 5.74], [0.74, 6.4, 3.61], [3.96, 1.75, 8.49], [3.76, 2.52, 1.26]], "O": [[6.16, 10.39, 1.25], [3.83, 0.78, 10.39], [2.73, 6.94, 2.92], [5.05, 3.86, 2.32], [7.53, 0.78, 6.63], [7.81, 1.3, 3.12], [7.34, 4.63, 0.68], [10.13, 10.48, 1.72], [1.99, 2.18, 8.95], [10.17, 4.31, 9.81], [10.23, 1.38, 9.7], [3.66, 8.33, 9.67], [2.07, 1.23, 4.51], [9.44, 7.16, 10.02], [5.4, 8.35, 4.01], [10.28, 6.36, 1.82], [6.61, 7.87, 7.49], [8.34, 2.71, 8.39], [7.67, 9.43, 5.03], [1.36, 9.04, 0.46], [3.36, 1.36, 6.63], [4.56, 10.17, 8.1], [8.59, 2.86, 5.48], [6.55, 7.91, 10.26], [6.93, 10.04, 8.74], [3.61, 6.36, 7.86], [9.36, 9.41, 7.62], [1.08, 7.59, 7.83], [10.32, 1.56, 3.8], [4.73, 3.21, 10.11], [4.37, 5.81, 5.36], [7.56, 2.04, 0.43], [5.92, 2.14, 8.21], [4.36, 1.39, 2.84], [1.24, 3.09, 6.31], [2.03, 9.13, 5.97], [8.86, 9.68, 10.23], [3.95, 3.83, 7.64], [4.11, 6.04, 0.53], [10.33, 4.82, 4.64], [4.45, 8.25, 6.4], [6.31, 6.46, 2.6], [2.43, 3.81, 0.49], [9.82, 3.44, 1.99], [6.87, 6.37, 5.29], [5.63, 3.21, 5.11], [10.43, 10.05, 5.18], [0.57, 8.46, 3.03], [5.8, 5.37, 9.15], [4.42, 8.73, 1.39], [1.66, 4.76, 8.22], [9.41, 7.14, 4.74], [3.0, 3.69, 4.67], [3.05, 9.57, 3.48], [9.11, 6.94, 7.33], [9.85, 4.68, 7.28], [1.52, 4.61, 2.85], [5.27, 0.26, 5.06], [1.8, 6.6, 5.41], [8.23, 8.71, 2.24], [10.17, 1.3, 7.1], [1.84, 10.21, 8.33], [7.6, 4.5, 3.78], [7.06, 4.68, 7.08], [1.95, 1.28, 1.63], [1.64, 6.21, 10.34]], "Zr": [[0.92, 3.18, 4.21], [7.95, 3.32, 2.21], [4.06, 1.91, 4.79], [8.13, 8.19, 8.84]]}}, "density": {"method": "The volume that VASP's r²SCAN+rVV10 gave after the learned potential's quench.", "known_error": "It was 4% from the measured density (root mean square) in 45 oxide glasses and dense films.", "g_per_cm3": 9.44}, "thermal_conductivity": {"method": "Calculated by the harmonic theory of Allen and Feldman, in r²SCAN+rVV10 without spin, by our plane-wave PAW DFT code. That relaxed the cell's atoms again at its volume, to 0.003 eV/Å, and found its force constants by perturbation theory, at 500 eV and Γ. They were interpolated to 4×4×4 wavevectors, with the long-ranged forces of the Born charges. A mode's diffusivity sums its couplings to the others by the heat flux, and we gave that sum's delta function a Gaussian's standard deviation of 1.2 meV, which is four spacings of the lower half of the modes. The modes have Bose–Einstein statistics, and the structure is frozen at every temperature. Anharmonicity, the long free paths of sound waves, any electrons' heat and a film's interfaces are left out.", "known_error": "It usually reads low, and it failed its check on films. For about 55 bulk oxide glasses at room temperature, it gave a median 0.8 of the measured value, and 0.65 to 1.1 for eight in ten. About a quarter of those were measured as diffusivities, which we multiplied by our own heat capacities. For 19 oxide and nitride films the median was 0.8 too, but that range was 0.5 to 1.6, and it predicted the changes between one laboratory's films no better than assuming none. In–Zn and In–Ga–Zn oxides read 0.45 to 0.75, and no oxide of Hf or Zr could be checked. Other temperatures are nearly unchecked, and the cold values can be much lower still, as Si₃N₄'s was at 100 K.", "at_300_k_w_per_m_k": 0.952, "along_x_y_and_z_at_300_k_w_per_m_k": [0.916, 0.98, 0.959], "by_temperature_w_per_m_k": {"100 K": 0.451, "150 K": 0.636, "200 K": 0.777, "250 K": 0.879, "300 K": 0.952, "400 K": 1.04, "500 K": 1.09, "600 K": 1.12}}, "dielectric_response": {"method": "Perturbation theory in r²SCAN+rVV10 by our DFT code, on a shifted 2×2×2 mesh, with the ions' part from the harmonic modes at Γ. One soft mode can dominate that part in a cell.", "known_error": "These weren't themselves checked against measurements. In 356 oxide cells both constants were a median 2% above those of a method in VASP, whose static constant erred by about 25% against measured oxides. That one was 1.6 to 1.8 times too high for five of nine films with much La or Zr, and only 0.4 to 0.6 of the four highest measured constants, those of Nb₂O₅, SrTa₂O₆, LaLuO₃ and a bismuth borate.", "electronic_dielectric_constant": 4.65, "static_dielectric_constant": 24.0, "mean_born_charges_e": {"Hf": 5.12, "O": -2.56, "Zr": 5.06}}, "notes_on_the_results": {"remarks": ["1 of the 6 melts showed Bragg peaks at first, and ended amorphous only when cooled again, faster."]}, "run_times": ["r²SCAN+rVV10 relaxation, perturbation theory with a field and Allen–Feldman sums in our DFT code (99 atoms): 811 s on 16 vCPUs (AMD EPYC)."]}